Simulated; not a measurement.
{"formula": "BaMo2O5(SeO3)2", "space_group": "Cmc2_1", "property": "band gap", "method": {"name": "HSE06, without phonons or spin–orbit coupling, but for the values that name the coupling", "program": "dft", "known_error": "In our tests on 25 oxides of early transition metals to which it gave 2 to 4 eV, HSE06 missed the measured gap, mostly an edge of absorption, by 0.4 eV on average, and was usually too wide."}, "notes": ["Coordinates of k are in the reciprocal axes of the conventional cell."], "structure": {"cell": {"a": 15.847, "b": 7.99, "c": 7.847}, "sites": [["Ba", "4a", 0, 0.2281, 0], ["Mo", "8b", 0.1082, 0.2661, 0.4886], ["Se", "8b", 0.2087, 0.0849, 0.1384], ["O", "4a", 0, 0.184, 0.4106], ["O", "8b", 0.0897, 0.2422, 0.7026], ["O", "8b", 0.0915, 0.4757, 0.4582], ["O", "8b", 0.1409, 0.2263, 0.2258], ["O", "8b", 0.1424, 0.0066, 0.9886], ["O", "8b", 0.2354, 0.2784, 0.5095]], "relaxed_in": "r²SCAN", "starting_structure": "a calculated one from the Materials Project"}, "values": {"band_gap_eV": 3.88, "gap_type": "indirect", "valence_top_at": "Γ", "conduction_bottom_at": "zone-boundary point k = (1, 0, 0)", "least_direct_gap_eV": 3.93, "least_direct_gap_at": "zone-boundary point k = (1, 0, 0)", "band_gap_with_spin_orbit_eV": 3.88}, "ground_state": {"method": "r²SCAN", "program": "dft", "energy_above_hull_meV_per_atom": 0, "band_gap_eV": 2.8, "magnetic_order": "none"}, "notes_on_the_results": {"notes": ["Spin–orbit coupling doesn't change the gap in r²SCAN on this structure, and so is taken not to change HSE06's."]}, "run_times": {"this_property": ["HSE06 single point with band energies (32 atoms, 3×3×3 k-mesh, bands at 2 k-points): 80 s on 16 vCPUs (AMD EPYC).", "r²SCAN+SOC single point with band energies (32 atoms, 16 k-points, with a search for the band edges over many further k-points): 2.3 min on 16 vCPUs (AMD EPYC).", "Together these used 58 vCPU-minutes.", "Of these, the runs added for a study of the band edges with spin–orbit coupling (methods run: r²SCAN+SOC) used 37 vCPU-minutes.", "A calculation may also rest on runs that weren't added for it."]}}